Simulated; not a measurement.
{"material": "amorphous Zr₄₄Ta₂₈Mg₁₅Y₁₃ oxide", "family": "amorphous high-κ oxides", "design": {"base": "Zr", "second": "Y", "second_percent": 13, "third": "Mg", "third_percent": 15, "fourth": "Ta", "fourth_percent": 28, "nitrogen": 0}, "nominal_atomic_percent": {"Mg": 5.13, "O": 65.81, "Ta": 9.57, "Y": 4.44, "Zr": 15.04}, "method": "One cell of this glass, which learned potentials quenched from the melt and DFT then relaxed. One cell's values scatter about the glass's. Springs kept the hot anions from pairing. So fast a quench leaves more disorder than a real glass has, and the composition may really crystallise or unmix. VASP then calculated the cells in r²SCAN+rVV10 at one k-point, without spin. A cell counts as relaxed if no force is over 0.15 eV/Å. A learned potential proposes how the ions follow a strain or a field, and directions in which it slides are pinned. That can leave one cell's modulus a fifth too high. The moduli are Voigt's averages, an upper bound. Neighbours are counted within 1.32 times the cation's usual distance to its three nearest anions, and their means are over the cations. The mean bond length averages each kind of bond's median. The formation energy is from the elements' crystals and molecules, whose runs had their own cutoff and k-meshes, with no correction. The electrons' responses are plain r²SCAN's. The spectrum is of independent electrons on a finer mesh, with the empty bands raised by HSE06's shift. Tauc's line is fitted where α is 30,000 to 200,000 per cm, and no gap is given where it ends well below the cells' lowest transitions. The index is at 633 nm, from ε∞ in a finite field, with that spectrum's dispersion.", "check_against_measurements": {"summary": "Against measurements on dense films and bulk glasses of oxides and oxynitrides, this method's mean error, and its root-mean-square error in a change, were: density 1% low and 5% (45 cases); Young's modulus 18% low and 21% (29 cases); index 1% high and 3% (34 cases); dielectric constant κ 3% low and 37% (76 cases); Tauc gap 13% low and 23% (31 cases, and 1 with no value). Over amorphous materials of all sorts, they were 1% high and 2% for 50 bond lengths, and 1% high and 13% for 53 coordination numbers. No formation energy or thermal conductivity was compared.", "properties": {"density": {"bar": "met", "least_change_taken_as_resolved": "12%"}, "Young's modulus": {"bar": "missed, with an error in a change of 21% (23% among films), against a bar of 11% and 64% for predicting no change", "least_change_taken_as_resolved": "26%"}, "refractive index": {"bar": "missed, with an error in a change of 4.1% among films, against a bar of 3.5% and 19% for predicting no change", "least_change_taken_as_resolved": "7%"}, "dielectric constant κ": {"bar": "missed, with an error in a change of 37% (45% among films), against a bar of 15% and 90% for predicting no change", "least_change_taken_as_resolved": "57%"}, "Tauc gap": {"bar": "missed, with an error in a change of 23%, against a bar of 9% and 39% for predicting no change", "least_change_taken_as_resolved": "26%"}, "mean bond length": {"bar": "missed, with an error in a change of 2.7% among films, against a bar of 2% and 22% for predicting no change", "least_change_taken_as_resolved": "4%"}, "mean coordination number": {"bar": "missed, with an error in a change of 13% (15% among films), against a bar of 10% and 69% for predicting no change", "least_change_taken_as_resolved": "17%"}}}, "known_limit": "In the comparison with measurements, five of nine films with much La or Zr had a calculated κ of 1.6 to 1.8 times the measured one, though two of LaLuO₃ had a third too little. So a rise in κ that comes from adding either may not be real.", "atoms_in_the_cell": {"Mg": 5, "O": 66, "Ta": 10, "Y": 4, "Zr": 15}, "density_g_per_cm3": 6.199, "youngs_modulus_gpa": 122.996, "mean_coordination": 6.088, "mean_bond_length_angstrom": 2.095, "formation_energy_ev_per_atom": -3.42, "static_dielectric_constant": 20.88, "refractive_index": 2.099, "tauc_gap_ev": 5.051, "bulk_modulus_gpa": 122.363, "shear_modulus_gpa": 46.153, "electronic_dielectric_constant": 4.253, "hse06_gap_between_levels_at_gamma_ev": 5.068, "failures": [], "structure_from_the_learned_potential": {"cubic_cell_side_angstrom": 10.836, "positions_angstrom": {"Mg": [[10.769, 9.177, 1.019], [6.259, 6.446, 10.458], [3.064, 9.204, 7.92], [9.126, 3.409, 3.229], [0.386, 3.932, 8.559]], "O": [[3.579, 5.102, 0.623], [10.064, 1.18, 3.173], [1.794, 2.973, 9.554], [7.783, 7.401, 0.683], [1.405, 0.487, 8.312], [4.867, 2.35, 0.477], [2.905, 2.185, 6.651], [4.48, 7.288, 4.553], [2.313, 7.205, 9.79], [8.889, 10.059, 1.274], [5.28, 4.568, 3.198], [4.802, 7.519, 0.628], [9.441, 1.042, 8.638], [9.987, 8.197, 9.503], [2.17, 8.64, 1.487], [0.331, 3.804, 3.07], [7.26, 3.012, 3.844], [7.406, 3.082, 6.867], [4.676, 10.178, 8.591], [9.326, 3.555, 8.29], [8.187, 0.94, 5.481], [6.289, 7.817, 8.988], [10.401, 0.337, 6.429], [5.491, 5.138, 9.0], [10.542, 7.175, 1.036], [2.779, 2.599, 2.202], [3.083, 0.602, 10.716], [7.156, 2.334, 10.024], [10.308, 5.646, 4.979], [1.845, 0.263, 2.387], [8.99, 5.385, 2.408], [9.88, 6.746, 7.351], [0.298, 1.928, 0.696], [2.445, 4.725, 4.485], [9.611, 3.165, 5.277], [1.431, 5.298, 7.009], [5.36, 1.607, 2.893], [7.095, 10.408, 3.362], [8.088, 5.534, 9.747], [8.272, 2.494, 1.567], [1.828, 7.645, 4.499], [5.388, 2.342, 5.475], [4.742, 2.182, 8.629], [8.571, 9.37, 7.578], [3.075, 10.528, 6.451], [6.592, 0.553, 7.797], [3.509, 7.32, 7.324], [7.292, 5.694, 6.939], [1.09, 8.806, 7.702], [8.879, 8.139, 4.995], [5.519, 10.734, 5.373], [4.731, 5.167, 6.189], [3.887, 9.81, 3.349], [7.215, 10.195, 10.007], [0.413, 2.619, 7.008], [1.168, 10.341, 4.794], [2.196, 6.149, 2.256], [6.584, 8.021, 2.881], [0.019, 5.595, 9.637], [6.48, 4.938, 0.969], [0.135, 10.505, 10.347], [5.434, 10.577, 0.924], [7.448, 5.722, 4.507], [6.144, 8.446, 6.481], [0.049, 8.899, 2.994], [1.366, 2.034, 4.616]], "Ta": [[1.461, 1.168, 10.092], [8.845, 6.52, 5.835], [0.813, 1.952, 2.646], [9.236, 2.09, 6.872], [1.928, 9.246, 3.451], [6.617, 1.165, 4.396], [3.023, 7.086, 0.679], [9.459, 6.702, 10.43], [6.804, 9.518, 8.084], [1.574, 0.904, 6.256]], "Y": [[3.877, 3.759, 9.798], [9.638, 10.216, 4.448], [0.136, 6.397, 2.992], [8.984, 1.101, 0.039]], "Zr": [[6.406, 3.064, 1.686], [6.336, 4.208, 5.399], [5.515, 6.653, 7.503], [4.594, 1.052, 6.917], [0.711, 3.905, 5.373], [7.173, 6.089, 2.489], [3.874, 0.697, 1.889], [3.357, 4.475, 2.612], [3.066, 6.352, 5.559], [10.36, 10.013, 8.338], [5.594, 0.801, 9.886], [7.392, 3.932, 8.753], [5.546, 8.918, 4.399], [0.91, 6.88, 8.233], [7.087, 9.334, 1.291]]}}, "structure_relaxed_by_dft": {"cubic_cell_side_angstrom": 10.806, "positions_angstrom": {"Mg": [[10.738, 9.149, 1.018], [6.248, 6.424, 10.417], [3.058, 9.182, 7.889], [9.103, 3.42, 3.211], [0.366, 3.905, 8.55]], "O": [[3.559, 5.077, 0.626], [10.02, 1.183, 3.156], [1.786, 2.95, 9.517], [7.762, 7.379, 0.682], [1.407, 0.476, 8.273], [4.815, 2.346, 0.471], [2.901, 2.2, 6.603], [4.46, 7.276, 4.57], [2.307, 7.177, 9.78], [8.885, 10.029, 1.259], [5.293, 4.575, 3.18], [4.822, 7.477, 0.658], [9.433, 1.037, 8.63], [9.958, 8.175, 9.481], [2.192, 8.625, 1.49], [0.321, 3.811, 3.052], [7.255, 3.003, 3.821], [7.363, 3.067, 6.858], [4.668, 10.144, 8.557], [9.279, 3.532, 8.288], [8.159, 0.945, 5.48], [6.265, 7.796, 8.966], [10.364, 0.345, 6.405], [5.465, 5.135, 8.972], [10.544, 7.15, 1.035], [2.765, 2.582, 2.207], [3.096, 0.568, 10.666], [7.108, 2.327, 10.049], [10.265, 5.618, 4.975], [1.816, 0.252, 2.376], [8.945, 5.381, 2.384], [9.854, 6.729, 7.337], [0.306, 1.936, 0.684], [2.433, 4.699, 4.468], [9.576, 3.155, 5.265], [1.428, 5.28, 6.988], [5.353, 1.6, 2.866], [7.136, 10.394, 3.342], [8.062, 5.522, 9.712], [8.289, 2.516, 1.552], [1.806, 7.611, 4.495], [5.374, 2.346, 5.438], [4.73, 2.194, 8.594], [8.551, 9.349, 7.531], [3.086, 10.5, 6.424], [6.58, 0.568, 7.793], [3.482, 7.295, 7.325], [7.272, 5.663, 6.927], [1.088, 8.779, 7.671], [8.852, 8.12, 4.96], [5.526, 10.707, 5.354], [4.71, 5.155, 6.167], [3.872, 9.787, 3.355], [7.194, 10.154, 9.985], [0.41, 2.605, 7.001], [1.17, 10.302, 4.804], [2.217, 6.147, 2.277], [6.566, 8.005, 2.878], [0.019, 5.561, 9.615], [6.456, 4.908, 0.932], [0.156, 10.462, 10.322], [5.43, 10.551, 0.935], [7.423, 5.724, 4.491], [6.14, 8.417, 6.469], [0.052, 8.878, 2.98], [1.349, 2.022, 4.591]], "Ta": [[1.462, 1.145, 10.058], [8.809, 6.507, 5.824], [0.803, 1.959, 2.628], [9.199, 2.076, 6.848], [1.926, 9.221, 3.448], [6.608, 1.171, 4.356], [3.032, 7.067, 0.696], [9.432, 6.674, 10.416], [6.787, 9.499, 8.08], [1.57, 0.894, 6.233]], "Y": [[3.846, 3.763, 9.746], [9.588, 10.191, 4.416], [0.134, 6.38, 2.999], [8.974, 1.107, 0.049]], "Zr": [[6.403, 3.041, 1.627], [6.317, 4.202, 5.377], [5.487, 6.644, 7.474], [4.588, 1.068, 6.88], [0.714, 3.886, 5.366], [7.116, 6.069, 2.475], [3.848, 0.693, 1.878], [3.362, 4.457, 2.608], [3.027, 6.324, 5.559], [10.327, 9.975, 8.311], [5.553, 0.794, 9.862], [7.352, 3.918, 8.737], [5.541, 8.885, 4.403], [0.907, 6.862, 8.229], [7.077, 9.313, 1.29]]}}, "run_times": ["melt and quench on the learned potential PET-MAD-S 1.6 (with VASP's single points, to correct its pressure), 6 runs (99 to 100 atoms): 5,459 to 7,669 s each on 4 vCPUs (AMD EPYC).", "r²SCAN+rVV10 relaxation in VASP, 6 runs (99 to 100 atoms): 318 to 908 s each on 16 vCPUs (AMD EPYC, Intel Xeon).", "r²SCAN response to a field in VASP, 4 runs (99 to 100 atoms): 1,763 to 2,539 s each on 16 vCPUs (AMD EPYC).", "r²SCAN+rVV10 force constants in VASP, 4 runs (99 to 100 atoms): 457 to 819 s each on 16 vCPUs (AMD EPYC, Intel Xeon).", "r²SCAN+rVV10 elastic constants in VASP, 6 runs (99 to 100 atoms): 689 to 1,576 s each on 16 vCPUs (AMD EPYC).", "HSE06 levels in VASP, 4 runs (99 to 100 atoms): 202 to 326 s each on 16 vCPUs (AMD EPYC).", "r²SCAN optical spectrum in VASP, 4 runs (99 to 100 atoms): 569 to 991 s each on 16 vCPUs (AMD EPYC, Intel Xeon)."]}